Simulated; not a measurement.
{"series": "addition to dangling bonds, as the site changes (reaction: GeH₂(g) → GeH₂*; crystal: Si; face: (001)-2×1; cover of the other sites: none)", "what_changes": "the site", "about": "These values are gathered from the members' own records, and the series may have further members that aren't given here. A pair of members is compared in the methods that have both. The methods disagree on it if two put it in opposite orders, each by more than any stated margin, and it's otherwise too close to tell if one is within that margin. Signs are counted likewise. A percentage is null where the mean size is within the margin. Agreement between methods doesn't show that they're right.", "quantities": [{"quantity": "the reaction energy, in eV", "methods_and_checks": ["Plane-wave PAW DFT on slabs in the DFT code, with no zero-point terms. A learned potential proposed the structures, r²SCAN+rVV10 converged them, and any other method is a single point on those. This sort of step missed our check against measurements. Against the measured activation energy of acetylene's sticking on Si(001), with zero-point terms added and the lowest of our mechanisms, r²SCAN+rVV10 was 0.50 eV too low (311% of its size). On the same structures the error was 0.48 eV (302%) in HSE06-D3(BJ), 0.41 eV (255%) in rev-vdW-DF2, 0.01 eV (6%) in RPBE. An apparent activation energy of sticking is only a rough measure of the saddle's energy from the gas. RPBE has no dispersion term, so can put a state that dispersion binds, as it does a large adsorbed molecule, far too high. The methods' agreement is therefore also counted without it."], "members": [{"member": "at neighbouring atoms of two dimers in one row (bare Si and bare Si)", "note": "Its own record lists a doubt.", "r²SCAN+rVV10": -3.12, "HSE06-D3(BJ)": -3.03, "rev-vdW-DF2": -2.52, "RPBE": -2.13}, {"member": "at the two atoms of one dimer (bare Si and bare Si)", "r²SCAN+rVV10": -3.11, "HSE06-D3(BJ)": -3.03, "rev-vdW-DF2": -2.65, "RPBE": -2.27}], "agreement": {"margin": 0.03, "all methods but RPBE": {"on_each_member's_sign": {"agree": 2, "disagree": 0}, "on_each_pair's_order": {"agree": 0, "disagree": 0, "too_close_to_tell": 1}}, "all methods": {"on_each_member's_sign": {"agree": 2, "disagree": 0}, "on_each_pair's_order": {"agree": 0, "disagree": 0, "too_close_to_tell": 1}}, "HSE06-D3(BJ) against r²SCAN+rVV10": {"on_each_member's_sign": {"agree": 2, "disagree": 0}, "on_each_pair's_order": {"agree": 0, "disagree": 0, "too_close_to_tell": 1}, "mean_difference": 0.085, "mean_absolute_difference_as_percent_of_the_mean_size": 2.7, "mean_absolute_difference_in_changes_between_members_as_percent_of_their_mean_size": null}, "rev-vdW-DF2 against r²SCAN+rVV10": {"on_each_member's_sign": {"agree": 2, "disagree": 0}, "on_each_pair's_order": {"agree": 0, "disagree": 0, "too_close_to_tell": 1}, "mean_difference": 0.53, "mean_absolute_difference_as_percent_of_the_mean_size": 17.0, "mean_absolute_difference_in_changes_between_members_as_percent_of_their_mean_size": null}, "RPBE against r²SCAN+rVV10": {"on_each_member's_sign": {"agree": 2, "disagree": 0}, "on_each_pair's_order": {"agree": 0, "disagree": 0, "too_close_to_tell": 1}, "mean_difference": 0.915, "mean_absolute_difference_as_percent_of_the_mean_size": 29.4, "mean_absolute_difference_in_changes_between_members_as_percent_of_their_mean_size": null}}}]}